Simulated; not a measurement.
{"material": "amorphous Ga₀.₆Zn₀.₄O₁.₃ on Si", "family": "amorphous insulators on silicon, germanium and other cubic channels", "design": {"channel": "Si", "host": "Ga", "guest": "Zn", "share": 0.4, "nitrogen": 0}, "what": "one cell of amorphous Ga₀.₆Zn₀.₄O₁.₃", "formula": "Ga34Zn23O74", "method": "Quenched from the melt with the learned potential PET-MAD, which also gave the vibrations, and relaxed with its cell in r²SCAN (our DFT code). The gap with vibrations is from one snapshot, so its difference from the gap at rest is noisy. A gap is at Γ. It passes over one filled level for every 20 anions, and up to as many empty ones that are spread over fewer than ten atoms. The optical permittivity is from r²SCAN in VASP.", "check_against_measurements": {"summary": "This method failed its check, against internal photoemission from one group on 12 channels and photoemission from seven groups on silicon. Between channels, a change in the insulator's conduction edge over the channel's valence edge was 0.68 eV off (root mean square), where 0.5 was allowed and predicting no change gives 0.70. A change of insulator was 0.69 eV off for electrons, against 0.64, and 0.87 for holes, against 0.92. Without silica, both were about twice as far off as predicting no change. Against internal photoemission, the conduction edges of insulators other than silica lay 0.5 eV too low on silicon, on average, and 0.5 eV too high on germanium. Barriers for holes were 0.7 eV too high on average, and Al₂O₃'s and HfO₂'s on silicon 0.9 to 2.3 eV too high. Nine of the alloy channels weren't compared, SiGe among them. The channel's gap, which the barrier for electrons subtracts, is unchecked, as are the density, the permittivity and the bonds.", "properties": {}}, "caveats": ["By our own rule, a cell is partly crystallised if its cations' strongest Bragg peak is over half a perfect crystal's. Glassy ones have 0.15 to 0.4 of it, and some lie between.", "The hybrid's gaps of these glasses can miss those of real films by about 2 eV either way. Silica's is 9.9 eV against a measured 8.9 (Afanas'ev and Stesmans, 2000)."], "quench_ps": 14.4, "partly_crystallised": false, "density_g_cm3": 4.972, "optical_permittivity_zz": 3.587, "gap_ev": {"r2scan": 1.986, "hse06": 3.181, "dielectric_dependent_pbe0": 4.198, "dielectric_dependent_pbe0_with_vibrations": 4.178}, "cations": {"Ga": {"anions_around": 4.294, "median_bond_angstrom": 1.872}, "Zn": {"anions_around": 4.087, "median_bond_angstrom": 1.992}}, "largest_force_left_ev_angstrom": 0.012, "structure_from_learned_potential": {"lattice_angstrom": [[11.889, 0.0, 0.0], [0.0, 11.889, 0.0], [0.0, 0.0, 11.889]], "sites_fractional": [["Ga", 0.9313, 0.9649, 0.2303], ["Ga", 0.877, 0.0111, 0.9687], ["Zn", 0.8088, 0.3138, 0.6649], ["O", 0.9563, 0.5707, 0.5122], ["O", 0.875, 0.9557, 0.4545], ["Ga", 0.3653, 0.1551, 0.023], ["Ga", 0.4528, 0.2129, 0.4894], ["Ga", 0.6184, 0.6444, 0.7332], ["Zn", 0.6003, 0.3745, 0.165], ["O", 0.7879, 0.1537, 0.6007], ["O", 0.2423, 0.3716, 0.3338], ["Ga", 0.0618, 0.3605, 0.0748], ["O", 0.5769, 0.7424, 0.616], ["O", 0.1664, 0.8087, 0.1067], ["O", 0.4448, 0.429, 0.1426], ["O", 0.3481, 0.3219, 0.5354], ["O", 0.0015, 0.9726, 0.0629], ["O", 0.9527, 0.3821, 0.3302], ["Zn", 0.2814, 0.6996, 0.0492], ["O", 0.0904, 0.3688, 0.5412], ["Ga", 0.4337, 0.5246, 0.8493], ["O", 0.0967, 0.5367, 0.7234], ["Zn", 0.1785, 0.8172, 0.5422], ["O", 0.3235, 0.2897, 0.9624], ["O", 0.2469, 0.0616, 0.7607], ["Ga", 0.3288, 0.7235, 0.3649], ["O", 0.2579, 0.7411, 0.6752], ["O", 0.613, 0.9457, 0.5024], ["O", 0.4563, 0.7128, 0.0689], ["Zn", 0.8225, 0.0811, 0.7426], ["O", 0.572, 0.501, 0.9216], ["Zn", 0.6871, 0.6527, 0.2545], ["O", 0.0297, 0.7756, 0.6012], ["Ga", 0.4105, 0.7559, 0.6315], ["O", 0.5534, 0.9638, 0.1908], ["Zn", 0.7518, 0.1263, 0.1936], ["Zn", 0.2289, 0.501, 0.2565], ["Zn", 0.9128, 0.8868, 0.5982], ["O", 0.4292, 0.0621, 0.9171], ["O", 0.2249, 0.0815, 0.9965], ["Ga", 0.2133, 0.7637, 0.8158], ["Ga", 0.9726, 0.2307, 0.2885], ["O", 0.1763, 0.7606, 0.3842], ["O", 0.4475, 0.402, 0.7608], ["Zn", 0.618, 0.1758, 0.6528], ["Ga", 0.631, 0.8985, 0.6506], ["O", 0.6787, 0.5127, 0.7011], ["O", 0.3752, 0.1584, 0.1732], ["O", 0.7852, 0.189, 0.3585], ["Ga", 0.2104, 0.307, 0.4669], ["Ga", 0.9564, 0.4187, 0.4792], ["Ga", 0.8548, 0.107, 0.4731], ["O", 0.4632, 0.104, 0.3832], ["Ga", 0.1151, 0.0555, 0.4287], ["Zn", 0.081, 0.114, 0.0827], ["Ga", 0.0917, 0.3864, 0.6991], ["O", 0.6599, 0.0373, 0.7506], ["Ga", 0.0587, 0.8411, 0.9823], ["O", 0.0578, 0.2377, 0.9688], ["O", 0.8797, 0.1378, 0.8824], ["Ga", 0.1223, 0.8253, 0.2544], ["O", 0.9613, 0.0106, 0.6968], ["O", 0.6863, 0.7057, 0.862], ["Ga", 0.8225, 0.7693, 0.8186], ["O", 0.7218, 0.7333, 0.4079], ["O", 0.186, 0.4461, 0.1085], ["Ga", 0.2817, 0.9783, 0.8941], ["O", 0.1236, 0.7012, 0.9239], ["Ga", 0.3255, 0.4222, 0.0409], ["Ga", 0.7105, 0.3099, 0.4233], ["O", 0.9985, 0.1615, 0.4294], ["Ga", 0.3632, 0.301, 0.6915], ["Ga", 0.0008, 0.6348, 0.6496], ["O", 0.3837, 0.8592, 0.3161], ["O", 0.1311, 0.9043, 0.8454], ["O", 0.6807, 0.2787, 0.7569], ["Zn", 0.1927, 0.2175, 0.8772], ["O", 0.7466, 0.0336, 0.0425], ["O", 0.0008, 0.4348, 0.9424], ["O", 0.3659, 0.8929, 0.5578], ["O", 0.2264, 0.1615, 0.4098], ["Ga", 0.9247, 0.2909, 0.8849], ["O", 0.1016, 0.2402, 0.1906], ["O", 0.7926, 0.3849, 0.9065], ["O", 0.4426, 0.1627, 0.6463], ["O", 0.3256, 0.829, 0.9088], ["O", 0.6124, 0.2096, 0.1814], ["O", 0.4043, 0.673, 0.4908], ["Zn", 0.4557, 0.5834, 0.1785], ["Ga", 0.6572, 0.4149, 0.8196], ["O", 0.9068, 0.6247, 0.0223], ["O", 0.8511, 0.602, 0.2688], ["Zn", 0.565, 0.6954, 0.4526], ["Zn", 0.3777, 0.0115, 0.665], ["Zn", 0.654, 0.6247, 0.0042], ["O", 0.1451, 0.979, 0.5577], ["O", 0.6946, 0.4101, 0.3061], ["O", 0.2134, 0.2986, 0.739], ["Zn", 0.0228, 0.5814, 0.8809], ["Zn", 0.4721, 0.8208, 0.1898], ["O", 0.723, 0.7534, 0.1186], ["O", 0.7153, 0.5043, 0.1092], ["O", 0.5906, 0.8883, 0.9684], ["O", 0.5918, 0.2716, 0.5096], ["O", 0.9119, 0.6521, 0.7755], ["Zn", 0.2541, 0.227, 0.2554], ["O", 0.3017, 0.6362, 0.234], ["Zn", 0.8532, 0.6554, 0.4334], ["Zn", 0.4856, 0.7754, 0.9131], ["O", 0.0818, 0.9741, 0.297], ["Ga", 0.8746, 0.7054, 0.1461], ["Ga", 0.1093, 0.0011, 0.7101], ["O", 0.4627, 0.6643, 0.781], ["O", 0.9075, 0.3776, 0.1255], ["Zn", 0.46, 0.9437, 0.4335], ["O", 0.7737, 0.9503, 0.2441], ["O", 0.8153, 0.3779, 0.5192], ["Ga", 0.5097, 0.1076, 0.2347], ["O", 0.9006, 0.858, 0.922], ["Ga", 0.8313, 0.448, 0.2428], ["Ga", 0.8496, 0.4782, 0.0138], ["Ga", 0.6767, 0.9102, 0.1047], ["O", 0.4928, 0.9061, 0.7444], ["O", 0.3235, 0.5509, 0.9536], ["Ga", 0.5603, 0.9939, 0.8628], ["O", 0.5349, 0.6712, 0.288], ["O", 0.9179, 0.1218, 0.1927], ["O", 0.777, 0.8457, 0.6881], ["O", 0.9599, 0.3139, 0.7344], ["O", 0.9634, 0.8051, 0.2234], ["Zn", 0.7294, 0.9004, 0.3958]]}, "structure_after_r2scan": {"lattice_angstrom": [[11.901, 0.394, -0.082], [0.394, 11.937, -0.073], [-0.082, -0.073, 11.906]], "sites_fractional": [["Ga", 0.935, 0.9677, 0.2253], ["Ga", 0.8724, 0.0144, 0.9679], ["Zn", 0.7935, 0.3334, 0.6653], ["O", 0.9453, 0.5648, 0.518], ["O", 0.8712, 0.9564, 0.4638], ["Ga", 0.3637, 0.1511, 0.0244], ["Ga", 0.4514, 0.2143, 0.4931], ["Ga", 0.6239, 0.6387, 0.7313], ["Zn", 0.576, 0.3545, 0.1882], ["O", 0.7837, 0.1656, 0.602], ["O", 0.2327, 0.3675, 0.3337], ["Ga", 0.0662, 0.3608, 0.0748], ["O", 0.5833, 0.7368, 0.6145], ["O", 0.1718, 0.807, 0.1014], ["O", 0.4378, 0.4286, 0.1441], ["O", 0.337, 0.3207, 0.5382], ["O", 0.0014, 0.9738, 0.0609], ["O", 0.9351, 0.3748, 0.3312], ["Zn", 0.2901, 0.7008, 0.0413], ["O", 0.0768, 0.3597, 0.5417], ["Ga", 0.4335, 0.5294, 0.8462], ["O", 0.0989, 0.5301, 0.7204], ["Zn", 0.1629, 0.8044, 0.5374], ["O", 0.3234, 0.2867, 0.9614], ["O", 0.247, 0.0567, 0.7572], ["Ga", 0.336, 0.7213, 0.3599], ["O", 0.2591, 0.7422, 0.6675], ["O", 0.6113, 0.9446, 0.5051], ["O", 0.4764, 0.7091, 0.062], ["Zn", 0.8209, 0.0953, 0.7441], ["O", 0.5678, 0.5021, 0.9269], ["Zn", 0.6941, 0.6658, 0.2473], ["O", 0.0205, 0.7663, 0.5975], ["Ga", 0.4125, 0.7507, 0.6251], ["O", 0.5565, 0.9548, 0.1984], ["Zn", 0.7485, 0.1267, 0.2012], ["Zn", 0.2474, 0.4948, 0.2553], ["Zn", 0.9071, 0.8889, 0.6081], ["O", 0.4289, 0.0601, 0.9154], ["O", 0.2268, 0.0804, 0.9963], ["Ga", 0.2165, 0.7674, 0.8089], ["Ga", 0.9737, 0.2287, 0.2863], ["O", 0.1818, 0.757, 0.3803], ["O", 0.4361, 0.4045, 0.7613], ["Zn", 0.6178, 0.1836, 0.6576], ["Ga", 0.6317, 0.8952, 0.651], ["O", 0.6863, 0.501, 0.7123], ["O", 0.3705, 0.1512, 0.1748], ["O", 0.769, 0.183, 0.3635], ["Ga", 0.2018, 0.3057, 0.4665], ["Ga", 0.9417, 0.4154, 0.4787], ["Ga", 0.8509, 0.1085, 0.4764], ["O", 0.4568, 0.1024, 0.3887], ["Ga", 0.1139, 0.0517, 0.4289], ["Zn", 0.0794, 0.1112, 0.0775], ["Ga", 0.0816, 0.3818, 0.6993], ["O", 0.6625, 0.0419, 0.7527], ["Ga", 0.0597, 0.8415, 0.9765], ["O", 0.0582, 0.2367, 0.9683], ["O", 0.8797, 0.1414, 0.8867], ["Ga", 0.1269, 0.8221, 0.2494], ["O", 0.9609, 0.015, 0.6964], ["O", 0.6837, 0.7033, 0.8626], ["Ga", 0.8192, 0.7671, 0.8258], ["O", 0.7224, 0.7421, 0.4021], ["O", 0.1888, 0.4413, 0.1093], ["Ga", 0.2838, 0.9771, 0.8917], ["O", 0.1281, 0.7047, 0.9117], ["Ga", 0.3233, 0.422, 0.0343], ["Ga", 0.7017, 0.3129, 0.4215], ["O", 0.9908, 0.1569, 0.4271], ["Ga", 0.3562, 0.3035, 0.6939], ["Ga", 0.9951, 0.6297, 0.6517], ["O", 0.3853, 0.8562, 0.3144], ["O", 0.1325, 0.9086, 0.8439], ["O", 0.682, 0.2786, 0.7672], ["Zn", 0.1924, 0.2169, 0.8772], ["O", 0.7421, 0.0382, 0.0422], ["O", 0.0086, 0.4368, 0.9381], ["O", 0.3786, 0.8942, 0.5644], ["O", 0.2175, 0.1582, 0.4115], ["Ga", 0.9249, 0.2913, 0.8856], ["O", 0.0992, 0.2347, 0.1888], ["O", 0.7975, 0.3896, 0.9183], ["O", 0.4456, 0.1649, 0.6491], ["O", 0.3304, 0.8256, 0.904], ["O", 0.599, 0.1965, 0.187], ["O", 0.4139, 0.6704, 0.4856], ["Zn", 0.4653, 0.5821, 0.172], ["Ga", 0.6619, 0.4128, 0.8366], ["O", 0.9233, 0.6324, 0.0217], ["O", 0.861, 0.6031, 0.2708], ["Zn", 0.5735, 0.6968, 0.4495], ["Zn", 0.3869, 0.0141, 0.6696], ["Zn", 0.6408, 0.6316, 0.0081], ["O", 0.142, 0.9692, 0.5549], ["O", 0.6888, 0.4048, 0.294], ["O", 0.2085, 0.2934, 0.7396], ["Zn", 0.0355, 0.5812, 0.8816], ["Zn", 0.4806, 0.8153, 0.1904], ["O", 0.7335, 0.7633, 0.1212], ["O", 0.7308, 0.5292, 0.108], ["O", 0.5963, 0.8925, 0.9709], ["O", 0.5817, 0.2825, 0.5069], ["O", 0.9114, 0.6483, 0.7798], ["Zn", 0.2487, 0.2187, 0.259], ["O", 0.3105, 0.631, 0.2309], ["Zn", 0.8582, 0.6625, 0.4294], ["Zn", 0.4962, 0.7865, 0.9008], ["O", 0.0835, 0.9719, 0.2952], ["Ga", 0.8834, 0.7054, 0.1493], ["Ga", 0.11, 0.0008, 0.7065], ["O", 0.4653, 0.6621, 0.7728], ["O", 0.9167, 0.3897, 0.1229], ["Zn", 0.4578, 0.941, 0.4348], ["O", 0.7798, 0.9569, 0.2455], ["O", 0.7993, 0.3862, 0.5156], ["Ga", 0.504, 0.0972, 0.2421], ["O", 0.9005, 0.8612, 0.919], ["Ga", 0.8228, 0.4537, 0.2339], ["Ga", 0.8621, 0.4925, 0.0107], ["Ga", 0.6816, 0.9157, 0.106], ["O", 0.5051, 0.9057, 0.753], ["O", 0.3249, 0.5544, 0.9549], ["Ga", 0.5695, 0.9998, 0.8654], ["O", 0.5419, 0.666, 0.2849], ["O", 0.9135, 0.1259, 0.1917], ["O", 0.7768, 0.8409, 0.6929], ["O", 0.9504, 0.3181, 0.7346], ["O", 0.9709, 0.8057, 0.2206], ["Zn", 0.7312, 0.9082, 0.396]]}, "run_times": ["r²SCAN and HSE06 on the channel's crystal in our DFT code (8 atoms): 26 s on 16 vCPUs (Intel Xeon).", "melt, quench and vibrations of the glass with PET-MAD, 6 runs (131 atoms): 2,308 to 2,856 s each on 4 vCPUs (AMD EPYC).", "r²SCAN relaxation of the glass in our DFT code, 6 runs (131 atoms): 234 to 1,365 s each on 16 vCPUs (AMD EPYC, Intel Xeon).", "levels of the glass in our DFT code, once with HSE06 and twice with dielectric-dependent PBE0, 6 runs (131 atoms): 646 to 1,236 s each on 16 vCPUs (Intel Xeon).", "melt and quench of the insulator on the channel with PET-MAD, 10 runs (242 atoms): 723 to 1,331 s each on 16 vCPUs (AMD EPYC, Intel Xeon).", "r²SCAN relaxation of the stack in our DFT code, 10 runs (242 atoms): 180 to 331 s each on 16 vCPUs (AMD EPYC, Intel Xeon)."]}